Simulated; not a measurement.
{"formula": "CaRhSi2", "space_group": "Cmcm", "property": "electric field gradients and quadrupole couplings", "method": {"name": "r²SCAN", "program": "dft", "known_error": "In our tests on 74 crystals, 83 quadrupole couplings of various elements lay typically 10% from the measured ones, and within 25% four times in five, though small ones can be far off."}, "notes": ["The gradients are for atoms at rest. Vzz is the tensor's principal value of largest size. A coupling is the size of eQVzz/h, for the isotope's tabulated quadrupole moment Q (Stone, IAEA, INDC(NDS)-0833, 2021). A site's number counts its element's sites in the structure's order."], "caution": "Some of these results are doubtful; see the notes after them.", "structure": {"cell": {"a": 4.296, "b": 17.222, "c": 3.925}, "sites": [["Ca", "4c", 0, 0.1044, 0.25], ["Rh", "4c", 0, 0.3226, 0.25], ["Si", "4c", 0, 0.4604, 0.25], ["Si", "4c", 0, 0.7537, 0.25]], "relaxed_in": "r²SCAN", "starting_structure": "a calculated one from the Open Quantum Materials Database"}, "values": {"sites": {"Ca": {"Vzz_1e21_V_per_m2": 1.7, "asymmetry": 0.08, "Vzz_axis": "along b", "isotope": "43Ca", "quadrupole_coupling_size_MHz": 1.67, "highest_NQR_line_MHz": 0.359}, "Rh": {"Vzz_1e21_V_per_m2": 5.34, "asymmetry": 0.39}, "Si1": {"Vzz_1e21_V_per_m2": -1.8, "asymmetry": 0.78}, "Si2": {"Vzz_1e21_V_per_m2": -2.09, "asymmetry": 0.61}}}, "ground_state": {"method": "r²SCAN", "program": "dft", "energy_above_hull_meV_per_atom": 38, "magnetic_order": "none"}, "notes_on_the_results": {"notes": ["At Rh, Si1 and Si2, a coarser mesh of k-points may change the gradient by up to a quarter, or by 0.04 × 10²¹ V/m² where it is small.", "The remaining notes are on the crystal's structure and ground state.", "The crystal lies 38 meV per atom above another structure of this formula, one from Alexandria in space group P2_1/m."]}, "run_times": {"this_property": ["r²SCAN single point with electric field gradients, 2 runs (8 atoms): 7 s (1,200 k-points) and 13 s (2,816 k-points) on 16 vCPUs (AMD EPYC)."]}}